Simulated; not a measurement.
{"formula": "NaNiPS4", "space_group": "I4/mcm", "property": "magnetic ground state among collinear orders", "method": {"name": "r²SCAN", "program": "dft", "known_error": "On insulators without a U in our tests, it told rightly whether a magnet has a net moment or is an antiferromagnet in 124 of 135, missed measured ordered moments by 0.4 μB on average, and gave an order to 9 of 22 that really have none. Its competing phases and elements may have used any of our builds. Put on one zero, their energies agreed within 0.13 meV per atom in nine of ten, but about one magnetic run in fifty ended in another state."}, "values": {"magnetic_order": "none", "kind_of_order_is_decided_in_this_method": true, "net_moment_μB_per_formula_unit": 0.0}, "structure": {"cell": {"a": 7.324, "c": 11.822}, "sites": [["Na", "4a", 0, 0, 0.25], ["Ni", "4d", 0, 0.5, 0], ["P", "4b", 0, 0.5, 0.25], ["S", "16l", 0.1474, 0.6474, 0.1346]], "relaxed_in": "r²SCAN", "starting_structure": "a calculated one, made by putting other elements into a structure from the Materials Project or the Crystallography Open Database and relaxing it with the learned potential PET-OMat"}, "ground_state": {"method": "r²SCAN", "program": "dft", "energy_above_hull_meV_per_atom": 15}, "notes_on_the_results": {"notes": ["No moments survive from a start with parallel spins.", "At its size, the gap in r²SCAN is typically 20 to 40% too narrow, by our tests, and can be under half the real one."]}}